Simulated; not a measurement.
{"material": "amorphous SiO₂/largely crystalline HfO₂ with an oxide layer of 75% Ac and 25% Pb", "family": "dipole layers between amorphous silica and largely crystalline hafnia", "design": {"dopant": "Pb", "codopant": "Ac", "share": 75}, "added_cations_1e14_per_cm2": {"Ac": 5.44, "Pb": 1.81}, "method": "Learned potentials made this structure. NEP89 quenched the two films, and PET-MAD relaxed them, and then, with every mass set to 25 u, melted the middle of the stack at 5000 K, held it at 3200 K for 4.5 ps, cooled it to 1400 K in 9 ps and then to 100 K, and relaxed it. r²SCAN at 500 eV (PAW, Γ point, dipole correction) then relaxed it for up to 12 steps, towards 0.12 eV/Å. Atoms tagged 0 stayed where the potentials put them, and those tagged 2 moved as one body. The undoped stacks' and crystalline oxides' values were calculated beforehand in the DFT code, with the same PAW files. A threshold shift is the vacuum step of a blank, which is the same stack with a layer of HfO₂, less this stack's.", "check_against_measurements": "This method missed its check: for six elements, differences between mean shifts were 0.32 V off, where 0.25 was allowed and predicting no change gives 0.44. That supports a large change's direction, and not its size. The other quantities are unchecked. No measured shift was compared for Ac. No measured shift was compared for Pb.", "limits": "There is no silicon channel, gate metal or fixed charge, and the layer was put at the interface by hand. The potentials have no explicit long-range electrostatics. PET-MAD's energies favour large dipoles more than r²SCAN's do, so it probably exaggerates differences between layers. The slab's free faces can set its gap. The melt's height is fixed by an assumed volume for each oxide, which the added thickness mostly repeats.", "note": "This is one small glass. Its step scatters from glass to glass by 0.6 to 1.2 V, depending on the layer, so only the mean of many is a prediction. A state's shares are as the DFT code divides it among the atoms, and another division would give other shares.", "zero_of_the_shifts": "The blank only adds HfO₂ to HfO₂, which should shift nothing, yet its vacuum step lies 0.26 ± 0.05 V from that of the stack with no layer, for an unknown cause. So the zero of these shifts is unsure by about that much, and those from the blank were mostly more negative than the measured ones.", "threshold_shift_of_all_cells_V": {"mean": -0.815, "standard_error": 0.072, "cells": 127, "mean_from_the_stack_with_no_layer": -0.549}, "r2SCAN": {"vacuum_step_hafnia_less_silica_eV": -1.407, "slab_gap_eV": 2.894, "highest_filled_state_shares": {"O": 0.79, "Si": 0.03, "Hf": 0.0, "Pb": 0.16, "Ac": 0.01}, "lowest_empty_state_shares": {"O": 0.38, "Si": 0.02, "Hf": 0.04, "Pb": 0.56, "Ac": 0.01}, "threshold_shift_V": -0.219, "largest_force_left_eV_per_angstrom": 0.116, "dopants": {"Ac": {"effective_coordination_number": 5.5, "oxygen_bond_angstrom": 2.492, "share_of_its_oxygens_on_Si": 0.39, "share_of_its_oxygens_on_Hf": 0.64}, "Pb": {"effective_coordination_number": 2.79, "oxygen_bond_angstrom": 2.319, "share_of_its_oxygens_on_Si": 0.8, "share_of_its_oxygens_on_Hf": 0.2}}, "Si_O_Si_bridges": 41, "oxygens_on_one_Si": 14, "O_O_bonds": 0}, "structure_from_the_learned_potentials": {"cell_angstrom": [10.5, 10.5, 30.0], "elements": "O Si O O O O O O O O O O O Si Si Si O O Si Si O O O O Si Si O Si Si O Si O Si O O O O Si O Si Si O O O Si O O O O O Si O O O O O O O Si O Si O Si O O Si Si Si Si O O O O Hf O O O Hf O O O Hf O O Hf O O Hf Hf O O Hf O O O O Hf O O O O Hf Hf O Hf O Hf Hf O Hf O O O Hf O O Hf O O Hf O O O Hf Hf O Hf O O O O Hf Hf O O Hf O O O O O Hf O O Pb O O Ac O O Ac O O Ac O Ac O Ac Pb O O Ac O", "tags": "1001100011101111001100100000111001101100011111010110100111100001110011001211212221112211222111111221212222212112122211212211211122122112211122211111111111111111111", "positions_angstrom": [[5.129, 10.325, 14.176], [8.002, 7.991, 6.189], [7.133, 3.147, 7.56], [8.075, 6.358, 9.439], [0.824, 6.055, 10.4], [8.863, 3.274, 5.652], [6.727, 7.056, 5.802], [1.797, 2.548, 8.639], [10.025, 7.509, 12.815], [3.748, 3.858, 13.209], [2.35, 0.268, 14.921], [3.029, 1.208, 6.725], [9.679, 9.97, 12.319], [5.223, 10.258, 12.556], [0.005, 4.948, 11.194], [0.862, 0.945, 14.847], [7.755, 9.486, 5.527], [6.931, 1.698, 5.303], [6.932, 6.199, 14.752], [6.091, 4.059, 16.835], [6.109, 5.636, 7.935], [7.339, 0.576, 7.664], [0.07, 3.579, 10.396], [2.779, 5.827, 8.541], [5.842, 5.8, 6.348], [6.678, 1.872, 8.43], [9.803, 2.257, 8.108], [6.895, 0.259, 6.105], [6.192, 7.491, 12.023], [8.466, 5.812, 14.268], [9.534, 5.963, 13.083], [10.271, 7.116, 8.32], [10.006, 3.238, 6.789], [6.678, 2.595, 16.463], [6.251, 2.685, 12.399], [5.298, 10.439, 6.107], [5.088, 8.647, 12.205], [7.208, 1.692, 11.64], [10.113, 4.796, 7.235], [2.876, 5.554, 6.941], [8.895, 7.682, 8.979], [7.061, 1.747, 9.997], [6.198, 4.296, 10.094], [7.674, 8.125, 12.213], [9.19, 8.522, 11.832], [0.596, 1.358, 13.242], [8.03, 8.326, 7.774], [3.132, 5.161, 11.018], [1.516, 6.285, 6.356], [6.769, 0.174, 12.115], [10.13, 1.0, 11.991], [4.183, 9.732, 8.273], [8.786, 1.887, 12.033], [0.881, 2.665, 6.14], [4.234, 6.1, 6.217], [9.335, 8.578, 10.237], [7.093, 7.415, 15.834], [2.836, 7.691, 10.594], [2.433, 6.25, 10.056], [3.01, 3.944, 6.748], [10.464, 6.344, 6.896], [6.355, 4.455, 5.533], [4.367, 0.51, 7.31], [8.982, 5.37, 11.655], [0.285, 1.117, 10.477], [6.572, 5.706, 9.502], [2.219, 2.569, 7.059], [7.271, 3.165, 5.947], [0.334, 2.348, 9.384], [5.896, 6.771, 10.629], [9.401, 7.14, 5.89], [5.075, 1.674, 8.213], [8.696, 7.667, 18.755], [9.145, 10.147, 24.269], [6.71, 10.366, 19.407], [4.075, 10.249, 20.208], [5.645, 8.684, 22.876], [6.3, 0.892, 17.554], [2.145, 0.907, 22.689], [2.146, 3.432, 22.877], [7.396, 0.941, 24.645], [6.979, 8.198, 17.718], [0.763, 7.217, 16.222], [0.996, 2.304, 15.723], [7.394, 7.565, 23.165], [3.893, 6.191, 24.636], [6.142, 4.986, 15.47], [3.76, 3.382, 19.202], [2.145, 10.149, 24.27], [3.896, 8.999, 24.696], [9.143, 0.901, 22.686], [5.555, 1.001, 20.639], [2.706, 9.0, 17.28], [1.825, 9.269, 19.811], [8.512, 1.974, 18.582], [5.282, 9.351, 17.384], [3.694, 8.645, 19.076], [3.895, 0.941, 24.64], [2.145, 8.682, 22.878], [2.539, 1.867, 18.724], [5.646, 6.158, 22.684], [2.268, 6.02, 20.469], [3.895, 2.316, 23.17], [9.145, 3.427, 22.88], [5.645, 4.9, 24.266], [7.392, 3.751, 24.695], [3.894, 7.568, 23.167], [7.631, 3.514, 19.491], [7.394, 8.999, 24.692], [3.928, 9.751, 15.755], [4.503, 3.982, 17.319], [0.396, 3.748, 24.695], [7.368, 2.09, 21.058], [5.646, 10.15, 24.269], [9.147, 8.678, 22.877], [0.392, 6.189, 24.645], [8.98, 6.322, 20.421], [3.842, 7.434, 20.973], [9.148, 6.151, 22.684], [2.038, 0.724, 20.331], [2.139, 6.156, 22.686], [3.896, 3.75, 24.695], [0.457, 1.829, 21.03], [2.556, 6.768, 16.552], [0.394, 7.562, 23.17], [4.234, 4.942, 20.402], [5.697, 6.328, 20.623], [7.401, 7.534, 21.083], [0.396, 8.998, 24.697], [7.394, 6.192, 24.637], [3.85, 2.192, 20.986], [2.145, 4.9, 24.268], [7.394, 2.314, 23.171], [7.244, 5.046, 20.757], [2.678, 6.821, 18.64], [0.395, 2.313, 23.169], [5.645, 3.433, 22.875], [0.304, 0.556, 18.83], [7.794, 9.978, 16.981], [0.402, 6.875, 20.832], [5.648, 0.907, 22.688], [9.145, 4.899, 24.269], [0.393, 0.939, 24.641], [5.679, 2.318, 19.047], [2.799, 9.804, 9.962], [1.935, 4.351, 19.422], [4.538, 1.046, 16.606], [4.396, 3.106, 11.023], [10.232, 10.444, 15.443], [5.535, 7.385, 18.9], [9.0, 0.258, 20.371], [9.385, 4.568, 19.458], [6.044, 6.528, 13.384], [0.241, 8.995, 17.659], [4.141, 0.565, 11.691], [0.292, 2.84, 18.126], [0.468, 5.093, 12.864], [3.091, 6.064, 13.276], [8.134, 9.948, 14.738], [2.642, 5.117, 15.48], [6.92, 4.736, 18.026], [3.452, 2.815, 15.219], [3.659, 7.761, 15.163]]}, "structure_after_r2SCAN": {"cell_angstrom": [10.5, 10.5, 30.0], "elements": "O Si O O O O O O O O O O O Si Si Si O O Si Si O O O O Si Si O Si Si O Si O Si O O O O Si O Si Si O O O Si O O O O O Si O O O O O O O Si O Si O Si O O Si Si Si Si O O O O Hf O O O Hf O O O Hf O O Hf O O Hf Hf O O Hf O O O O Hf O O O O Hf Hf O Hf O Hf Hf O Hf O O O Hf O O Hf O O Hf O O O Hf Hf O Hf O O O O Hf Hf O O Hf O O O O O Hf O O Pb O O Ac O O Ac O O Ac O Ac O Ac Pb O O Ac O", "tags": "1001100011101111001100100000111001101100011111010110100111100001110011001211212221112211222111111221212222212112122211212211211122122112211122211111111111111111111", "positions_angstrom": [[5.162, 10.354, 14.054], [8.002, 7.991, 6.189], [7.133, 3.147, 7.56], [8.086, 6.364, 9.446], [0.699, 6.009, 10.324], [8.863, 3.274, 5.652], [6.727, 7.056, 5.802], [1.797, 2.548, 8.639], [9.999, 7.494, 12.762], [3.88, 4.012, 13.2], [2.325, 0.461, 14.812], [3.029, 1.208, 6.725], [9.745, 9.962, 12.29], [5.23, 10.278, 12.44], [-0.03, 4.898, 11.202], [0.816, 1.079, 14.717], [7.755, 9.486, 5.527], [6.931, 1.698, 5.303], [6.919, 6.362, 14.65], [5.955, 4.334, 16.739], [6.109, 5.636, 7.935], [7.339, 0.576, 7.664], [0.065, 3.507, 10.435], [2.779, 5.827, 8.541], [5.842, 5.8, 6.348], [6.678, 1.872, 8.43], [9.803, 2.257, 8.108], [6.895, 0.259, 6.105], [6.209, 7.555, 11.902], [8.448, 5.868, 14.26], [9.516, 5.953, 13.061], [10.271, 7.116, 8.32], [10.006, 3.238, 6.789], [6.537, 2.884, 16.342], [6.296, 2.646, 12.41], [5.298, 10.439, 6.107], [5.068, 8.677, 12.066], [7.23, 1.691, 11.6], [10.113, 4.796, 7.235], [2.876, 5.554, 6.941], [8.895, 7.682, 8.979], [7.094, 1.778, 9.968], [6.231, 4.302, 10.089], [7.678, 8.188, 12.103], [9.218, 8.536, 11.788], [0.639, 1.444, 13.096], [8.03, 8.326, 7.774], [2.912, 5.005, 10.976], [1.516, 6.285, 6.356], [6.774, 0.152, 11.982], [10.157, 0.987, 11.909], [4.183, 9.732, 8.273], [8.804, 1.844, 11.979], [0.881, 2.665, 6.14], [4.234, 6.1, 6.217], [9.374, 8.609, 10.194], [7.08, 7.651, 15.647], [2.774, 7.57, 10.654], [2.321, 6.16, 10.047], [3.01, 3.944, 6.748], [10.464, 6.344, 6.896], [6.355, 4.455, 5.533], [4.367, 0.51, 7.31], [8.94, 5.319, 11.657], [0.294, 1.046, 10.387], [6.585, 5.705, 9.492], [2.219, 2.569, 7.059], [7.271, 3.165, 5.947], [0.337, 2.329, 9.371], [5.873, 6.812, 10.532], [9.401, 7.14, 5.89], [5.075, 1.674, 8.213], [8.558, 7.901, 18.618], [8.997, 10.415, 24.094], [6.567, 10.63, 19.274], [3.923, 10.554, 19.975], [5.497, 8.951, 22.701], [6.258, 1.156, 17.409], [1.997, 1.174, 22.514], [1.998, 3.7, 22.702], [7.248, 1.208, 24.47], [6.873, 8.409, 17.544], [0.653, 7.385, 16.127], [0.85, 2.458, 15.564], [7.246, 7.833, 22.99], [3.746, 6.459, 24.462], [6.024, 5.256, 15.392], [3.618, 3.656, 19.072], [1.998, 10.416, 24.095], [3.748, 9.267, 24.522], [8.995, 1.169, 22.511], [5.402, 1.272, 20.462], [2.62, 9.212, 17.108], [1.713, 9.514, 19.617], [8.33, 2.225, 18.398], [5.191, 9.556, 17.263], [3.604, 8.903, 18.894], [3.748, 1.209, 24.465], [1.998, 8.95, 22.703], [2.42, 2.162, 18.514], [5.498, 6.426, 22.509], [2.132, 6.289, 20.293], [3.747, 2.584, 22.995], [8.997, 3.694, 22.706], [5.497, 5.168, 24.091], [7.244, 4.019, 24.52], [3.746, 7.835, 22.992], [7.496, 3.77, 19.358], [7.246, 9.267, 24.517], [3.884, 9.937, 15.619], [4.372, 4.274, 17.219], [0.249, 4.016, 24.52], [7.224, 2.351, 20.902], [5.498, 10.418, 24.094], [8.999, 8.946, 22.702], [0.245, 6.457, 24.47], [8.836, 6.572, 20.255], [3.727, 7.716, 20.806], [9.001, 6.418, 22.51], [1.882, 0.988, 20.098], [1.992, 6.423, 22.512], [3.748, 4.018, 24.52], [0.325, 2.105, 20.86], [2.469, 6.99, 16.399], [0.247, 7.829, 22.996], [4.068, 5.212, 20.28], [5.56, 6.571, 20.45], [7.247, 7.792, 20.92], [0.248, 9.266, 24.522], [7.247, 6.46, 24.462], [3.7, 2.465, 20.826], [1.997, 5.167, 24.094], [7.246, 2.582, 22.996], [7.101, 5.288, 20.633], [2.557, 7.084, 18.491], [0.248, 2.581, 22.994], [5.497, 3.701, 22.7], [0.211, 0.832, 18.679], [7.705, 10.193, 16.837], [0.249, 7.132, 20.672], [5.5, 1.175, 22.513], [8.997, 5.166, 24.094], [0.245, 1.206, 24.466], [5.542, 2.594, 18.902], [2.81, 9.719, 9.981], [1.79, 4.632, 19.248], [4.52, 1.239, 16.431], [4.404, 3.111, 11.05], [10.187, 10.556, 15.274], [5.427, 7.594, 18.718], [8.87, 0.511, 20.196], [9.236, 4.826, 19.298], [6.067, 6.62, 13.26], [0.145, 9.199, 17.524], [4.123, 0.558, 11.582], [0.151, 3.124, 17.931], [0.441, 5.086, 12.847], [3.211, 6.234, 13.132], [8.036, 10.145, 14.586], [2.529, 5.356, 15.341], [6.774, 5.027, 17.93], [3.327, 3.034, 15.184], [3.593, 7.957, 15.018]]}, "run_times": ["melt and quench of 2 cells with the learned potential PET-MAD, 64 runs (163 atoms): 2,033 to 6,212 s each on 4 vCPUs (AMD EPYC, Intel Xeon).", "r²SCAN relaxation, 128 runs (163 atoms): 341 to 1,994 s each on 16 vCPUs (AMD EPYC, Intel Xeon).", "HSE06 single point, 4 runs (163 atoms): 802 to 1,280 s each on 16 vCPUs (AMD EPYC, Intel Xeon)."]}